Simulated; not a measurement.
{"formula": "La2Pt4AuAl3", "space_group": "P-4m2", "property": "plasma frequency and Fermi velocity", "method": {"name": "r²SCAN", "program": "The DFT code and BoltzTraP2 26.3.1", "known_error": "In our tests on 28 metals, its plasma frequencies missed the measured ones by 13% in the median and were mostly too high, most of all in the magnets Fe and FeSn, at 1.7 and 2.6 times the measured."}, "notes": ["BoltzTraP2 interpolated the bands from 270 irreducible k-points. The sums over the Fermi surface are at 300 K, without spin–orbit coupling. The plasma frequency is Drude's, unscreened. All electrons are taken to have one mean free path λ, which isn't calculated. Correlations that make electrons heavier are left out."], "structure": {"cell": {"a": 4.172, "c": 11.329}, "sites": [["La", "2g", 0, 0.5, 0.2554], ["Pt", "1a", 0, 0, 0], ["Pt", "1b", 0.5, 0.5, 0], ["Pt", "2g", 0, 0.5, 0.6591], ["Au", "1c", 0.5, 0.5, 0.5], ["Al", "1d", 0, 0, 0.5], ["Al", "2g", 0, 0.5, 0.8784]], "relaxed_in": "r²SCAN", "starting_structure": "a calculated one from the Alexandria database"}, "values": {"plasma_frequency_eV": 3.81, "rms_fermi_velocity_1e5_m_per_s": 5.39, "resistivity_times_mean_free_path_1e-16_ohm_m2": 19.1, "lowest_plasma_frequency_eV": 3.12, "highest_plasma_frequency_eV": 4.11, "resistivity_times_mean_free_path_along_best_axis_1e-16_ohm_m2": 16.1, "resistivity_times_mean_free_path_along_worst_axis_1e-16_ohm_m2": 29.9}, "ground_state": {"method": "r²SCAN", "program": "dft", "energy_above_hull_meV_per_atom": 66, "magnetic_order": "none"}, "notes_on_the_results": {"notes": ["The plasma frequency is 4.11 eV in the ab plane and 3.12 along c, with a root mean square of 3.81. On their own k-mesh, these sums have 0.38 states per eV and atom at the Fermi level.", "The resistivity times λ is 16.1 × 10⁻¹⁶ Ω m² in the ab plane and 29.9 along c, with a harmonic mean of 19.1."]}, "run_times": {"this_property": ["r²SCAN single point with band energies (10 atoms, 256 k-points, bands at 50 k-points): 31 s on 4 vCPUs (AMD EPYC).", "r²SCAN single point with band energies, 4 runs (10 atoms, 256 k-points): from 15 s (bands at 105 k-points) to 28 s (bands at 320 k-points) on 16 vCPUs (AMD EPYC), summing to 90 s.", "BoltzTraP2, band interpolation and Boltzmann transport, 3 runs (10 atoms): from 5 s (8 bands, 50 irreducible k-points) to 7 s (9 bands, 105 irreducible k-points) on 4 vCPUs (AMD EPYC), summing to 18 s.", "Together these used 27 vCPU-minutes."]}}